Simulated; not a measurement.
{"formula": "Sr2Ag4SnBi3", "space_group": "P-4m2", "property": "orbital make-up of the electronic states", "method": {"name": "r²SCAN+rVV10, with Löwdin's projections of the states", "program": "our DFT code", "known_error": "In our tests on 61 crystals, our DFT code and VASP agreed within 0.05 eV on a centre and 1 point on a share nine times in ten, but another choice of orbitals often changes a share by 10 to 60% of itself, and typically moves a centre by 0.1 eV, or by 0.3 for an early metal's d and 0.7 for a metal's p."}, "notes": ["Our DFT code projects the states on free atoms' orbitals, made orthogonal by Löwdin's method, and our own script averages over energy, so counts and shares are approximate.", "A shell's centre is the mean energy of the middle 80% of its filled states, over all its element's atoms, and its marks are the means around their 10% and 90% points. Its count includes its share of the bonds, so a formally empty shell has one too.", "Energies are from the Fermi level, and states are counted down to −12 eV, or −17 for Sn 5s, Sn 5p, Bi 6s and Bi 6p. A shell may have gaps between its marks, so its centre is a mean and needn't be a level. Weight in a distant band can pull a mark far out, and the centre too.", "Densities of states are of both spins, and are converged to about 5%, except beside narrow peaks and in dips. Those at the Fermi level are averaged over about 0.1 eV, so beside a steep edge they take in its tail.", "The rest of the states lies in shells that aren't named, such as most elements' outer s, or in no orbital, as between the atoms. Most metals' empty p shells aren't projected on, so their neighbours' counts and shares take in part of that weight.", "The empty d shell of Sr is projected on for the shares, and not for the counts.", "The d shell of Sr is wide enough to take in part of the neighbours' states, so its weight at the Fermi level can be too high.", "These states are calculated without spin–orbit coupling, which would split Bi 6p and Sn 5p."], "values": {"filled_shells": {"Ag 4d": {"electrons_per_atom": 9.8, "centre_eV": -4.97, "lower_mark_eV": -5.6, "upper_mark_eV": -3.9}, "Sn 5s": {"electrons_per_atom": 1.7, "centre_eV": -6.97, "lower_mark_eV": -8.9, "upper_mark_eV": -1.8}, "Sn 5p": {"electrons_per_atom": 3.0, "centre_eV": -2.62, "lower_mark_eV": -6.8, "upper_mark_eV": -0.5}, "Bi 6s": {"electrons_per_atom": 1.8, "centre_eV": -11.14, "lower_mark_eV": -11.9, "upper_mark_eV": -6.1}, "Bi 6p": {"electrons_per_atom": 4.1, "centre_eV": -2.65, "lower_mark_eV": -5.5, "upper_mark_eV": -0.6}}, "states_at_the_fermi_level_per_eV_per_atom": 0.28, "mean_states_per_eV_per_atom_in_ranges_from_the_fermi_level": {"−1.5 to 0 eV": 0.46, "−0.3 to 0 eV": 0.31, "0 to 0.3 eV": 0.2, "0 to 1.5 eV": 0.19}, "shares_at_the_fermi_level_percent": {"Bi 6p": 48, "Sn 5p": 15, "Sr 4d": 15, "Ag 4d": 10, "Sn 5s": 3, "Bi 6s": 2, "the rest": 7}, "states_at_the_fermi_level_per_eV_per_atom_of_its_element": {"Sr 4d": 0.21, "Ag 4d": 0.071, "Sn 5s": 0.08, "Sn 5p": 0.43, "Bi 6s": 0.017, "Bi 6p": 0.46}}, "structure": {"cell": {"a": 4.687, "c": 12.326}, "sites": [["Sr", "2g", 0, 0.5, 0.2423], ["Ag", "1a", 0, 0, 0], ["Ag", "1b", 0.5, 0.5, 0], ["Ag", "2g", 0, 0.5, 0.6382], ["Sn", "1c", 0.5, 0.5, 0.5], ["Bi", "1d", 0, 0, 0.5], ["Bi", "2g", 0, 0.5, 0.8622]], "relaxed_in": "r²SCAN+rVV10", "starting_structure": "a calculated one from the Alexandria database"}, "ground_state": {"method": "r²SCAN+rVV10", "program": "our DFT code", "energy_above_hull_meV_per_atom": 58, "magnetic_order": "none"}, "notes_on_the_results": {"notes": ["Within 1.5 eV of the Fermi level the density of states, per eV and atom and averaged over about 0.1 eV, is highest (0.62) at the lower end of that range. Within 1.5 eV of the Fermi level it is lowest (0.13) at +1.05 eV.", "The remaining notes are on the crystal's structure and ground state.", "Spin–orbit coupling takes the ground state's density of states at the Fermi level from 0.28 to 0.22 per eV per atom."]}, "run_times": {"this_property": ["Our DFT code, r²SCAN+rVV10 single point with density of states, 2 runs (10 atoms, 192 k-points, 1,176-point k-mesh for the density of states): 41 to 47 s each on 16 vCPUs (AMD EPYC).", "Of these, the runs added for the analysis of the shells (methods run: r²SCAN+rVV10) used 11 vCPU-minutes.", "Of these, the runs added for the analysis of the Fermi level (methods run: r²SCAN+rVV10) used 13 vCPU-minutes.", "A calculation may also rest on runs that weren't added for it."]}}